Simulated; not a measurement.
{"subject": "A step of wet etching: the In–O bond of In(OH)₂(H₂O)–OIn(OH)₂(H₂O), attacked in water by H₂SO₄, with 3 further water molecules", "context": "The cluster is a free molecule that stands for one site of In₂O₃, with no lattice to hold it. A metal starts with at most four neighbours here, fewer than it has in many solids, and so may react far more easily than its film. Its levels include its uptake of water, which is taken to be fast, so they aren't like for like with a nonmetal's. It can take up only the case's own few waters, which it shares with any second metal, so it may still have too few. The etchant is met in hot sulfuric acid. Clusters and etchants are crossed systematically, so this needn't be a workable etch, and one step's rate isn't a film's etch rate.", "cluster_smiles": "[OH][In]([OH])(<-[OH2])[O:2][In:1]([OH])([OH])<-[OH2]", "etchant_smiles": "[OH:3]S(O)(=O)=O", "numbered_atoms": "1 is the centre, 2 leaves it, and 3 or an atom like it attacks. Protons on N, O, S and halogens are free to move, so the names are of the starting forms.", "total_charge": 0, "method": {"search": "A learned potential (OrbMol-v2), with a correction for the solvent that we fitted to DFT, searched at random for the complexes, intermediates and saddles, with protons passing directly or by way of the other molecules. It kept only paths on which the named etchant breaks the named bond, though a water may bind the centre too, and which leave the cluster's other bonds whole. So an attack by another of the molecules, on another bond or on a capping group may be faster. It also left out structures with a further bridge to a metal, which can be much lower. Most of that search ran on a quicker network that we taught to copy the potential, which then refined the lowest. A second search tried more of the waters on each metal, and other ways of sharing them and their protons, at the minima and saddles of the likelier paths, and a third did so again at those that then seemed to decide the barrier. DFT converged those that seemed clearly lower, and ωB97M-V chose among them. B3LYP-D4 binds each of a metal's ligands about 10 kJ/mol more weakly than ωB97M-V. That, and its liking for H₃O⁺, were then allowed for in choosing those forms, the paths and the side wells. All structures are closed shells, so no path by way of radicals, or of the solid's own electrons and holes, was searched.", "structures_and_vibrations": "B3LYP-D4 in PySCF, in a C-PCM continuum of water with SMD's radii (but at least 2 Å for metals), then converged the lowest candidates, followed each saddle downhill to both its ends by relaxations in short steps, and gave the vibrations, by differences of its forces. Its basis is def2-SVP on H to F, and def2-TZVP on heavier atoms without the main groups' f functions, with diffuse functions on N, chalcogens and halogens. Every structure, vibration and energy here is from DFT or beyond. ", "energies": "Final energies are single points by PySCF, in the def2-TZVPD basis with density fitting, in SMD's continuum of water at 25 °C, with SMD18's radii for Br and I and at least 2 Å for each metal. Elements past Kr have def2's scalar-relativistic core potentials, and there is no other relativity, no spin–orbit coupling and no counterpoise correction. The second continuum is C-PCM, with 1.2 times the van der Waals radii (1.32 Å for H, and at least 2.4 Å for metals) and no surface tensions. The values in a vacuum are on the same structures. There most ions with two or more negative charges don't bind their last electrons, which only the basis holds in. CCSD(T) is a composite estimate of its basis limit in a vacuum, with ωB97M-V's solvation energy added: Hartree–Fock in quadruple zeta, MP2's correlation extrapolated from triple and quadruple zeta (both by PySCF), and Psi4's DLPNO-CCSD(T) less its local MP2 in triple zeta, with its normal cut-offs, but for a tight one on pairs and looser ones on triples. The bases are jun-cc-pV(n+d)Z for H, B to F and Al to Cl, cc-pwCVnZ for the d block, and aug-cc-pwCVnZ less its highest diffuse shell for the heavier p block, with core potentials from Cu on. The d block's outer cores and the heavier p block's d shells are correlated, and other cores are frozen. On 14 small reactions of ours, the local approximation was 0.014 eV (0.6% of their mean size) from canonical CCSD(T) on average, and at most 0.04 eV (3%), and bound every complex a little too weakly.", "charges_and_bond_orders": "Charges, Wiberg's bond orders (both in intrinsic atomic orbitals) and frontier levels are ωB97M-V's in SMD. Atoms are numbered by their lines in that point's own structure, and angles are in degrees.", "free_energies": "A free energy adds to each method's energy the zero-point and thermal terms of a rigid rotor and harmonic oscillator, with Grimme's free-rotor entropy for soft modes, at 1 mol/L. Each state is the lowest arrangement that was found for it, with no symmetry number or entropy of conformers, so values are for one bond. Changes of conformer and of hydrogen bonds, the moves of protons away from an intermediate's centre or within the reactants' and products' complexes, and a metal's uptake of water are all taken to be fast.", "barriers_and_rates": "The barrier is the largest rise in free energy along the path, from the separate reactants, their complex, or any intermediate that is reached before that rise's top. B3LYP-D4, with estimated thermal terms, judges which minima off the path are so reached. But where such a minimum seemed deep enough to raise the barrier, and its way in lay within about 30 kJ/mol of that top, ωB97M-V at 25 °C settles it for all methods. Every method's barrier is along the path that is lowest by ωB97M-V, which needn't be its own lowest. Rates are Eyring's, with no tunnelling or recrossing. The continuum is that of pure water at 25 °C at every temperature, which is a rough stand-in for a hot or concentrated bath, and its own entropy is counted in the energy. Bringing molecules together costs a gas's entropy here, so a barrier from the separate reactants probably grows too fast with temperature, by roughly 15 kJ/mol in 100 K, and these rates give no reliable activation energy."}, "known_errors": "These calculations missed their check against measurements, in every method. On 31 measured rates of molecules in water, ωB97M-V's barriers are 13 kJ/mol (17%) off on average, which is over a hundredfold in rate. It orders 49 of 53 clearly different pairs of molecules' rates rightly, but its differences are about as far off as the measured ones are large. Against 19 etch rates of Si, Ge and their compounds, each taken as one site's barrier, it's 27 kJ/mol (30%) off, and orders only 16 of 21 clear pairs rightly, so it doesn't predict selectivities. Its 22 activation energies are 30 kJ/mol (51%) too low on average. No molecule tested an oxidation, fluoride's attack on Si, or any bond of Si or Ge but Si–O, and nothing tested HfO₂, ZrO₂, a low-k film or any III–V compound but AlN. For metals, ωB97M-V's barriers are 15 kJ/mol (29%) too low on average for eight exchanges on dissolved Al and Ga. Against nine etch rates of metals' oxides they are 44 (54%) too low, and order only 8 of 14 clear pairs rightly. In our own tests, three new searches in place of the one, with an earlier and less thorough way of following them up, moved 102 barriers by 4 kJ/mol (6%) on average, 13 of them by over 10, and by at most 26. Converging and vibrating the structures again in a triple-zeta basis on every atom moved 21 smaller cases' barriers by 1.2 kJ/mol (1.4%) on average, and by at most 4. The forces leave out the grid's response. Adding it, on a finer grid, moved 34 structures' free energies by 0.3 kJ/mol on average (0.4% of a typical barrier), and by at most 3.", "separate_reactants": {"about": "The zero of every level is the cluster alone at 1 mol/L, and the etchant together with its waters at 1 mol/L, each in the continuum. That leaves out the coming together of HSO₄⁻ and H₃O⁺ from a dilute bath, whose free energy is +21 kJ/mol by ωB97M-V at 1 mol/L, from three waters round each. The cluster's form has OH(In) and OH(In)(In) in place of the named form's O(In)(In) and OH₂(In), since none was found that is clearly lower by ωB97M-V. Its metal has taken up no more water there, so the other levels include any that it then binds.", "cluster": {"centre": "In6", "centre's_charge": 1.66, "centre's_neighbours": [{"atoms": "In6–O5", "group": "OH(In), which leaves", "length_ang": 2.16, "bond_order": 0.38, "charge": -0.91, "hydrogen_bonds_accepted": 0}, {"atoms": "In6–O7", "group": "OH", "length_ang": 2.063, "bond_order": 0.56, "charge": -0.96, "hydrogen_bonds_accepted": 1, "angle_from_the_leaving_atom": 94}, {"atoms": "In6–O8", "group": "OH", "length_ang": 2.091, "bond_order": 0.5, "charge": -0.92, "hydrogen_bonds_accepted": 1, "angle_from_the_leaving_atom": 99}, {"atoms": "In6–O9", "group": "OH", "length_ang": 2.041, "bond_order": 0.64, "charge": -0.98, "hydrogen_bonds_accepted": 0, "angle_from_the_leaving_atom": 112}], "highest_filled_eV": -10.6, "lowest_empty_eV": -0.136}, "etchant_with_its_waters": {"molecules": "HSO₄⁻ + H₃O⁺ + 2 H₂O", "highest_filled_eV": -10.471, "imaginary_modes_counted_as_real_per_cm": ["7i"]}}, "mechanism": "binding first: the metal takes a new group, beside its waters or in place of one, and the bond breaks afterwards", "lowest_path_found": [{"point": "the reactants' complex", "molecules": "In₂H₁₆O₁₀²⁺ + SO₄²⁻", "free_energy_at_25_C_kJ_per_mol": {"ωB97M-V": -139.0, "PBE0-D3(BJ)": -123.3, "r²SCAN-D4": -139.1, "LC-ωPBE-D3(BJ)": -133.1, "ωB97M-V in C-PCM": -155.2}, "energy_without_thermal_terms_by_ωB97M-V_kJ_per_mol": -218.1, "centre": "In6", "centre's_charge": 1.61, "centre's_neighbours": [{"atoms": "In6–O5", "group": "OH(In), which leaves", "length_ang": 2.137, "bond_order": 0.4, "charge": -0.91, "hydrogen_bonds_accepted": 0}, {"atoms": "In6–O7", "group": "OH₂", "length_ang": 2.243, "bond_order": 0.3, "charge": -0.75, "hydrogen_bonds_accepted": 0, "angle_from_the_leaving_atom": 97}, {"atoms": "In6–O8", "group": "OH₂", "length_ang": 2.269, "bond_order": 0.28, "charge": -0.7, "hydrogen_bonds_accepted": 0, "angle_from_the_leaving_atom": 177}, {"atoms": "In6–O9", "group": "OH", "length_ang": 2.095, "bond_order": 0.51, "charge": -0.93, "hydrogen_bonds_accepted": 1, "angle_from_the_leaving_atom": 88}, {"atoms": "In6–O15", "group": "OH₂", "length_ang": 2.229, "bond_order": 0.31, "charge": -0.74, "hydrogen_bonds_accepted": 0, "angle_from_the_leaving_atom": 97}, {"atoms": "In6–O16", "group": "OH₂", "length_ang": 2.239, "bond_order": 0.3, "charge": -0.73, "hydrogen_bonds_accepted": 0, "angle_from_the_leaving_atom": 88}]}, {"point": "saddle 1", "what": "Between the two ends of its descents, In6–O14 forms.", "unstable_mode_per_cm": "64i", "that_mode_mostly_changes": ["In6–O14"], "free_energy_at_25_C_kJ_per_mol": {"ωB97M-V": -125.1, "PBE0-D3(BJ)": -102.5, "r²SCAN-D4": -123.0, "LC-ωPBE-D3(BJ)": -115.2, "ωB97M-V in C-PCM": -147.8}, "energy_without_thermal_terms_by_ωB97M-V_kJ_per_mol": -205.3, "centre": "In6", "centre's_charge": 1.59, "centre's_neighbours": [{"atoms": "In6–O5", "group": "OH(In), which leaves", "length_ang": 2.138, "bond_order": 0.4, "charge": -0.89, "hydrogen_bonds_accepted": 0}, {"atoms": "In6–O8", "group": "OH", "length_ang": 2.117, "bond_order": 0.46, "charge": -0.9, "hydrogen_bonds_accepted": 2, "angle_from_the_leaving_atom": 90}, {"atoms": "In6–O9", "group": "OH", "length_ang": 2.067, "bond_order": 0.59, "charge": -1.0, "hydrogen_bonds_accepted": 0, "angle_from_the_leaving_atom": 113}, {"atoms": "In6–O14", "group": "O(S)", "length_ang": 2.755, "bond_order": 0.13, "charge": -0.99, "hydrogen_bonds_accepted": 2, "angle_from_the_leaving_atom": 81}, {"atoms": "In6–O16", "group": "OH₂", "length_ang": 2.239, "bond_order": 0.3, "charge": -0.74, "hydrogen_bonds_accepted": 0, "angle_from_the_leaving_atom": 86}, {"atoms": "In6–O17", "group": "OH₂", "length_ang": 2.278, "bond_order": 0.27, "charge": -0.72, "hydrogen_bonds_accepted": 0, "angle_from_the_leaving_atom": 144}]}, {"point": "intermediate 1", "what": "an intermediate with the bond whole, and a new group other than water on the metal", "molecules": "In₂H₁₄SO₁₃ + H₂O", "free_energy_at_25_C_kJ_per_mol": {"ωB97M-V": -160.1, "PBE0-D3(BJ)": -140.6, "r²SCAN-D4": -159.1, "LC-ωPBE-D3(BJ)": -152.1, "ωB97M-V in C-PCM": -187.1}, "energy_without_thermal_terms_by_ωB97M-V_kJ_per_mol": -241.0, "centre": "In6", "centre's_charge": 1.57, "centre's_neighbours": [{"atoms": "In6–O5", "group": "OH(In), which leaves", "length_ang": 2.172, "bond_order": 0.37, "charge": -0.91, "hydrogen_bonds_accepted": 0}, {"atoms": "In6–O7", "group": "OH₂", "length_ang": 2.242, "bond_order": 0.31, "charge": -0.76, "hydrogen_bonds_accepted": 0, "angle_from_the_leaving_atom": 92}, {"atoms": "In6–O8", "group": "OH₂", "length_ang": 2.271, "bond_order": 0.27, "charge": -0.71, "hydrogen_bonds_accepted": 0, "angle_from_the_leaving_atom": 175}, {"atoms": "In6–O9", "group": "OH", "length_ang": 2.092, "bond_order": 0.5, "charge": -0.92, "hydrogen_bonds_accepted": 1, "angle_from_the_leaving_atom": 93}, {"atoms": "In6–O14", "group": "O(S)", "length_ang": 2.196, "bond_order": 0.37, "charge": -0.98, "hydrogen_bonds_accepted": 0, "angle_from_the_leaving_atom": 91}, {"atoms": "In6–O16", "group": "OH₂", "length_ang": 2.234, "bond_order": 0.3, "charge": -0.73, "hydrogen_bonds_accepted": 0, "angle_from_the_leaving_atom": 92}]}, {"point": "saddle 2", "what": "Between the two ends of its descents, In6–O5 breaks.", "unstable_mode_per_cm": "102i", "that_mode_mostly_changes": ["O5–In6"], "free_energy_at_25_C_kJ_per_mol": {"ωB97M-V": -107.1, "PBE0-D3(BJ)": -83.1, "r²SCAN-D4": -106.4, "LC-ωPBE-D3(BJ)": -94.6, "ωB97M-V in C-PCM": -136.1}, "energy_without_thermal_terms_by_ωB97M-V_kJ_per_mol": -189.7, "centre": "In6", "centre's_charge": 1.58, "centre's_neighbours": [{"atoms": "In6–O5", "group": "OH(In), which leaves", "length_ang": 2.761, "bond_order": 0.13, "charge": -0.9, "hydrogen_bonds_accepted": 1}, {"atoms": "In6–O7", "group": "OH₂", "length_ang": 2.344, "bond_order": 0.24, "charge": -0.73, "hydrogen_bonds_accepted": 0, "angle_from_the_leaving_atom": 119}, {"atoms": "In6–O9", "group": "OH", "length_ang": 2.087, "bond_order": 0.48, "charge": -0.88, "hydrogen_bonds_accepted": 2, "angle_from_the_leaving_atom": 78}, {"atoms": "In6–O14", "group": "O(S)", "length_ang": 2.154, "bond_order": 0.4, "charge": -0.98, "hydrogen_bonds_accepted": 0, "angle_from_the_leaving_atom": 74}, {"atoms": "In6–O15", "group": "OH", "length_ang": 2.059, "bond_order": 0.59, "charge": -1.0, "hydrogen_bonds_accepted": 0, "angle_from_the_leaving_atom": 146}, {"atoms": "In6–O16", "group": "OH₂", "length_ang": 2.259, "bond_order": 0.28, "charge": -0.75, "hydrogen_bonds_accepted": 0, "angle_from_the_leaving_atom": 59}]}, {"point": "the products' complex", "molecules": "InH₈SO₉⁻ + InH₈O₅⁺", "free_energy_at_25_C_kJ_per_mol": {"ωB97M-V": -124.0, "PBE0-D3(BJ)": -105.8, "r²SCAN-D4": -124.2, "LC-ωPBE-D3(BJ)": -117.0, "ωB97M-V in C-PCM": -151.9}, "energy_without_thermal_terms_by_ωB97M-V_kJ_per_mol": -202.8, "centre": "In6", "centre's_charge": 1.57, "centre's_neighbours": [{"atoms": "In6–O5", "group": "OH₂(In), which leaves", "length_ang": 3.886, "bond_order": 0, "charge": -0.74, "hydrogen_bonds_accepted": 0}, {"atoms": "In6–O7", "group": "OH₂", "length_ang": 2.297, "bond_order": 0.27, "charge": -0.74, "hydrogen_bonds_accepted": 0}, {"atoms": "In6–O8", "group": "OH₂", "length_ang": 2.232, "bond_order": 0.3, "charge": -0.75, "hydrogen_bonds_accepted": 0}, {"atoms": "In6–O9", "group": "OH", "length_ang": 2.125, "bond_order": 0.43, "charge": -0.87, "hydrogen_bonds_accepted": 2}, {"atoms": "In6–O14", "group": "O(S)", "length_ang": 2.207, "bond_order": 0.34, "charge": -0.97, "hydrogen_bonds_accepted": 0}, {"atoms": "In6–O15", "group": "OH₂", "length_ang": 2.302, "bond_order": 0.27, "charge": -0.73, "hydrogen_bonds_accepted": 0}, {"atoms": "In6–O16", "group": "OH", "length_ang": 2.074, "bond_order": 0.57, "charge": -1.0, "hydrogen_bonds_accepted": 0}]}], "barrier": {"at_25_C_kJ_per_mol": {"ωB97M-V": 53.0, "PBE0-D3(BJ)": 57.5, "r²SCAN-D4": 52.7, "LC-ωPBE-D3(BJ)": 57.5, "ωB97M-V in C-PCM": 50.9}, "range_over_the_methods_kJ_per_mol": 6.6, "that_range_as_percent_of_ωB97M-V's_barrier": 12, "by_ωB97M-V_it_runs": "from intermediate 1 to saddle 2", "its_parts_by_ωB97M-V_kJ_per_mol": {"energy_in_a_vacuum": 74.6, "the_continuum": -23.3, "zero_point_energy": 1.2, "thermal_enthalpy": -0.9, "minus_T_times_entropy": 1.5}, "the_same_rise_by_the_structures'_B3LYP-D4_kJ_per_mol": 57.4}, "rates": [{"celsius": 25, "barrier_by_ωB97M-V_kJ_per_mol": 53.0, "log10_of_the_rate_per_second_with_1_mol_per_L_of_etchant_with_its_parts_together": {"ωB97M-V": 3.5, "PBE0-D3(BJ)": 2.7, "r²SCAN-D4": 3.6, "LC-ωPBE-D3(BJ)": 2.7, "ωB97M-V in C-PCM": 3.9}}, {"celsius": 80, "barrier_by_ωB97M-V_kJ_per_mol": 53.2, "log10_of_the_rate_per_second_with_1_mol_per_L_of_etchant_with_its_parts_together": {"ωB97M-V": 5.0, "PBE0-D3(BJ)": 4.3, "r²SCAN-D4": 5.0, "LC-ωPBE-D3(BJ)": 4.3, "ωB97M-V in C-PCM": 5.3}}, {"celsius": 160, "barrier_by_ωB97M-V_kJ_per_mol": 53.7, "log10_of_the_rate_per_second_with_1_mol_per_L_of_etchant_with_its_parts_together": {"ωB97M-V": 6.5, "PBE0-D3(BJ)": 5.9, "r²SCAN-D4": 6.5, "LC-ωPBE-D3(BJ)": 5.9, "ωB97M-V in C-PCM": 6.7}}], "another_path": {"mechanism": "binding first: the metal takes a new group, beside its waters or in place of one, and the bond breaks afterwards", "points": ["the reactants' complex", "saddle 1", "intermediate 1", {"point": "saddle 3", "what": "Between the two ends of its descents, H28 moves from O15 to O5 and H29 moves from O16 to O15.", "unstable_mode_per_cm": "795i", "that_mode_mostly_changes": ["O5–H28", "O15–H28"], "free_energy_at_25_C_kJ_per_mol": {"ωB97M-V": -113.4, "PBE0-D3(BJ)": -104.5, "r²SCAN-D4": -127.2, "LC-ωPBE-D3(BJ)": -110.9, "ωB97M-V in C-PCM": -131.3}, "energy_without_thermal_terms_by_ωB97M-V_kJ_per_mol": -184.2, "centre": "In6", "centre's_charge": 1.56, "centre's_neighbours": [{"atoms": "In6–O5", "group": "OH(In), which leaves", "length_ang": 2.345, "bond_order": 0.24, "charge": -0.79, "hydrogen_bonds_accepted": 1}, {"atoms": "In6–O7", "group": "OH₂", "length_ang": 2.226, "bond_order": 0.32, "charge": -0.76, "hydrogen_bonds_accepted": 0, "angle_from_the_leaving_atom": 90}, {"atoms": "In6–O8", "group": "OH₂", "length_ang": 2.274, "bond_order": 0.27, "charge": -0.71, "hydrogen_bonds_accepted": 0, "angle_from_the_leaving_atom": 170}, {"atoms": "In6–O9", "group": "OH", "length_ang": 2.106, "bond_order": 0.47, "charge": -0.92, "hydrogen_bonds_accepted": 1, "angle_from_the_leaving_atom": 90}, {"atoms": "In6–O14", "group": "O(S)", "length_ang": 2.203, "bond_order": 0.37, "charge": -0.99, "hydrogen_bonds_accepted": 0, "angle_from_the_leaving_atom": 86}, {"atoms": "In6–O16", "group": "OH", "length_ang": 2.121, "bond_order": 0.47, "charge": -0.91, "hydrogen_bonds_accepted": 1, "angle_from_the_leaving_atom": 89}], "other_changing_bonds": [{"atoms": "O5–H28", "length_ang": 1.23, "bond_order": 0.4}, {"atoms": "O15–H28", "length_ang": 1.195, "bond_order": 0.43}, {"atoms": "O15–H29", "length_ang": 1.057, "bond_order": 0.6}, {"atoms": "O16–H29", "length_ang": 1.468, "bond_order": 0.23}]}, {"point": "intermediate 2", "what": "an intermediate with the bond whole, and a new group other than water on the metal", "molecules": "In₂H₁₄SO₁₃ + H₂O", "free_energy_at_25_C_kJ_per_mol": {"ωB97M-V": -118.4, "PBE0-D3(BJ)": -105.9, "r²SCAN-D4": -124.4, "LC-ωPBE-D3(BJ)": -112.8, "ωB97M-V in C-PCM": -131.9}, "energy_without_thermal_terms_by_ωB97M-V_kJ_per_mol": -195.1, "centre": "In6", "centre's_charge": 1.56, "centre's_neighbours": [{"atoms": "In6–O5", "group": "OH₂(In), which leaves", "length_ang": 2.44, "bond_order": 0.19, "charge": -0.72, "hydrogen_bonds_accepted": 0}, {"atoms": "In6–O7", "group": "OH₂", "length_ang": 2.213, "bond_order": 0.33, "charge": -0.75, "hydrogen_bonds_accepted": 0, "angle_from_the_leaving_atom": 89}, {"atoms": "In6–O8", "group": "OH₂", "length_ang": 2.268, "bond_order": 0.28, "charge": -0.71, "hydrogen_bonds_accepted": 0, "angle_from_the_leaving_atom": 170}, {"atoms": "In6–O9", "group": "OH", "length_ang": 2.104, "bond_order": 0.48, "charge": -0.92, "hydrogen_bonds_accepted": 1, "angle_from_the_leaving_atom": 88}, {"atoms": "In6–O14", "group": "O(S)", "length_ang": 2.217, "bond_order": 0.36, "charge": -0.98, "hydrogen_bonds_accepted": 0, "angle_from_the_leaving_atom": 84}, {"atoms": "In6–O16", "group": "OH", "length_ang": 2.093, "bond_order": 0.52, "charge": -0.94, "hydrogen_bonds_accepted": 1, "angle_from_the_leaving_atom": 90}]}, {"point": "saddle 4", "what": "Between the two ends of its descents, In6–O5 breaks.", "unstable_mode_per_cm": "115i", "that_mode_mostly_changes": ["O5–In6"], "free_energy_at_25_C_kJ_per_mol": {"ωB97M-V": -99.2, "PBE0-D3(BJ)": -91.0, "r²SCAN-D4": -104.6, "LC-ωPBE-D3(BJ)": -96.8, "ωB97M-V in C-PCM": -112.1}, "energy_without_thermal_terms_by_ωB97M-V_kJ_per_mol": -177.1, "centre": "In6", "centre's_charge": 1.59, "centre's_neighbours": [{"atoms": "In6–O5", "group": "OH₂(In), which leaves", "length_ang": 3.26, "bond_order": 0.04, "charge": -0.75, "hydrogen_bonds_accepted": 0}, {"atoms": "In6–O7", "group": "OH₂", "length_ang": 2.185, "bond_order": 0.36, "charge": -0.76, "hydrogen_bonds_accepted": 0, "angle_from_the_leaving_atom": 85}, {"atoms": "In6–O8", "group": "OH₂", "length_ang": 2.232, "bond_order": 0.3, "charge": -0.7, "hydrogen_bonds_accepted": 0, "angle_from_the_leaving_atom": 170}, {"atoms": "In6–O9", "group": "OH", "length_ang": 2.093, "bond_order": 0.5, "charge": -0.91, "hydrogen_bonds_accepted": 1, "angle_from_the_leaving_atom": 84}, {"atoms": "In6–O14", "group": "O(S)", "length_ang": 2.191, "bond_order": 0.38, "charge": -0.98, "hydrogen_bonds_accepted": 0, "angle_from_the_leaving_atom": 77}, {"atoms": "In6–O16", "group": "OH", "length_ang": 2.081, "bond_order": 0.53, "charge": -0.93, "hydrogen_bonds_accepted": 1, "angle_from_the_leaving_atom": 86}], "other_imaginary_modes_counted_as_real_per_cm": ["94i"]}, "the products' complex"], "barrier_at_25_C_kJ_per_mol": {"ωB97M-V": 60.9, "PBE0-D3(BJ)": 49.6, "r²SCAN-D4": 54.4, "LC-ωPBE-D3(BJ)": 55.3, "ωB97M-V in C-PCM": 75.0}}, "net_reaction": {"about": "That bond's reaction with the neutral reagent, between separate molecules in the continuum with no explicit water, each at 1 mol/L but for water, which is pure. The form of [OH][In]([OH])(<-[OH2])[O][In]([OH])([OH])<-[OH2] that is used has OH(In) and OH(In)(In) in place of the named form's O(In)(In) and OH₂(In), since none was found that is clearly lower by ωB97M-V. The form of O=S(=O)(O)[O][In]([OH])([OH])<-[OH2] that is used has O(S) and OH₂(In) in place of the named form's OH(In) and OH(S), since none was found that is clearly lower by ωB97M-V. Against eight measured equilibria, ωB97M-V's net reactions are 28 kJ/mol (109%) too favourable for the four in which HF replaces a borate's OH, and 6 (47%) off on average for the rest.", "smiles": "O=S(=O)(O)O + [OH][In]([OH])(<-[OH2])[O][In]([OH])([OH])<-[OH2] >> O=S(=O)(O)[O][In]([OH])([OH])<-[OH2] + [OH][In]([OH])([OH])<-[OH2]", "free_energy_at_25_C_kJ_per_mol": {"ωB97M-V": -54.8, "PBE0-D3(BJ)": -53.3, "r²SCAN-D4": -46.9, "LC-ωPBE-D3(BJ)": -56.5, "CCSD(T)": -53.7, "ωB97M-V in C-PCM": -23.2}, "energy_without_thermal_terms_by_ωB97M-V_kJ_per_mol": -48.9}, "starts_in_the_search": 10622, "series": ["M(OH)₂(H₂O)–OM(OH)₂(H₂O), in which what changes is the element M", "In(OH)₂(H₂O) bound to a metal through O, in which what changes is the group that leaves", "In(OH)₂(H₂O)–OIn(OH)₂(H₂O) with each etchant"], "structures_ang": {"the separate cluster": ["O 0.322 1.838 3.271", "In 0.537 1.237 1.348", "O 1.541 2.060 -0.217", "O 1.267 -0.824 1.585", "O -1.245 0.577 0.370", "In -0.916 -0.709 -1.333", "O 0.227 0.681 -2.341", "O 0.391 -2.078 -0.445", "O -2.656 -1.521 -2.023", "H 0.375 2.805 3.319", "H 1.168 1.620 -1.017", "H 0.954 -1.406 0.780", "H 2.234 -0.898 1.639", "H 0.788 0.245 -3.000", "H -0.058 -2.907 -0.220", "H -1.901 0.219 0.989", "H -3.028 -0.939 -2.705"], "the reactants' complex": ["O 2.378 0.667 -1.680", "In 0.412 0.582 -2.356", "O -0.321 0.870 -4.241", "O 0.525 -1.667 -2.739", "O -0.676 0.038 -0.638", "In 0.147 -1.267 0.840", "O 2.300 -0.986 0.280", "O 0.895 -2.684 2.447", "O -0.135 -2.844 -0.509", "O -2.656 1.319 2.175", "S -1.986 2.509 1.572", "O -2.701 3.742 1.919", "O -0.574 2.566 2.061", "O -1.960 2.325 0.081", "O 0.686 0.306 2.324", "O -1.806 -1.166 1.929", "O -0.011 2.771 -1.710", "H 2.704 -1.821 -0.007", "H -0.528 1.810 -4.359", "H -0.075 -1.959 -3.444", "H 0.268 -2.196 -1.904", "H 2.399 -0.336 -0.514", "H 0.740 -2.366 3.353", "H 0.414 -3.611 -0.288", "H 0.199 1.189 2.216", "H 0.490 -3.567 2.407", "H 2.998 0.379 -2.367", "H 1.633 0.514 2.285", "H -2.506 -1.660 1.472", "H -2.137 -0.215 2.001", "H -1.195 0.805 -0.297", "H -0.697 2.762 -0.986", "H 0.776 3.189 -1.324"], "saddle 1": ["O 1.444 -2.617 -0.550", "In 1.956 -0.400 -0.722", "O 3.990 -0.657 -0.519", "O 2.285 -0.630 -2.975", "O -0.120 -0.266 -1.225", "In -1.746 -0.818 0.049", "O 1.407 -0.248 1.465", "O -0.453 -2.090 1.141", "O -3.117 -2.057 -0.875", "O -1.120 3.549 2.382", "S -0.694 2.777 1.211", "O -1.580 3.048 0.043", "O 0.714 3.102 0.855", "O -0.768 1.300 1.517", "O 2.027 1.819 -0.994", "O -2.815 0.945 -0.826", "O -2.816 -0.306 1.994", "H 0.811 -1.040 1.600", "H 4.231 -0.573 0.416", "H 1.553 -1.080 -3.430", "H 3.086 -1.130 -3.207", "H 0.746 0.489 1.558", "H 2.171 -3.133 -0.166", "H -2.931 -2.976 -0.631", "H 1.506 2.321 -0.289", "H -0.928 -2.677 1.747", "H 0.688 -2.641 0.121", "H 2.933 2.168 -0.964", "H -2.391 1.805 -0.508", "H -3.748 0.982 -0.562", "H -0.317 0.532 -1.738", "H -2.277 0.488 2.220", "H -3.726 0.013 1.863"], "intermediate 1": ["O 2.043 -0.410 -2.401", "In 0.051 0.196 -2.530", "O -1.034 0.705 -4.184", "O -0.531 -1.991 -2.593", "O -0.849 0.068 -0.614", "In 0.174 -1.083 0.919", "O 2.193 -0.443 0.184", "O 1.159 -2.164 2.655", "O 0.195 -2.810 -0.260", "O -0.923 2.383 1.029", "S 0.387 2.122 1.681", "O 1.468 2.211 0.657", "O 0.631 3.017 2.806", "O 0.367 0.691 2.200", "O -3.019 0.877 2.001", "O -1.729 -1.422 2.037", "O 0.736 2.322 -1.952", "H 2.221 -0.480 -0.836", "H -0.854 1.629 -4.418", "H -0.257 -2.400 -1.691", "H -0.058 -2.490 -3.277", "H 2.212 0.522 0.380", "H 2.027 -2.541 2.429", "H -0.378 -3.497 0.113", "H -3.279 1.195 2.879", "H 1.319 -1.587 3.423", "H 2.632 0.288 -2.727", "H -2.309 1.493 1.699", "H -2.290 -2.102 1.629", "H -2.278 -0.575 2.056", "H -1.056 0.954 -0.257", "H 0.035 2.987 -2.046", "H 0.995 2.335 -0.990"], "saddle 2": ["O -1.191 0.422 -3.652", "In 0.399 0.344 -1.992", "O 1.785 0.571 -3.498", "O 1.906 0.261 -0.275", "O -1.148 0.039 -0.616", "In -0.620 -1.187 1.800", "O 1.225 -0.482 3.063", "O 0.190 2.589 -1.645", "O 0.791 -2.062 0.536", "O -1.095 2.676 0.690", "S -0.524 2.155 1.953", "O 0.928 1.871 1.774", "O -0.765 3.061 3.070", "O -1.217 0.829 2.266", "O -1.384 -2.294 3.359", "O -2.385 -1.820 0.540", "O 0.424 -1.935 -2.016", "H 1.386 0.431 2.720", "H 2.672 0.601 -3.110", "H 1.723 -0.637 0.115", "H 1.610 0.894 0.424", "H 2.026 -0.990 2.851", "H -0.213 2.746 -0.748", "H 1.263 -2.779 0.988", "H -1.951 -0.163 -3.493", "H 1.038 3.062 -1.657", "H -0.854 0.183 -4.532", "H -0.877 -2.108 4.163", "H -2.160 -1.119 -0.151", "H -3.247 -1.586 0.919", "H -1.483 0.895 -0.301", "H 1.182 -2.299 -2.501", "H 0.566 -2.170 -1.042"], "the products' complex": ["O 2.330 -0.087 1.249", "In 2.524 0.380 -0.760", "O 4.317 0.672 -1.698", "O 2.178 -1.823 -1.184", "O 0.908 0.536 -2.254", "In -1.413 -1.195 0.338", "O -3.141 -0.162 -0.769", "O 0.390 -1.739 1.535", "O -0.379 -1.538 -1.486", "O -2.332 2.355 -0.325", "S -1.224 2.172 0.640", "O -0.197 3.219 0.469", "O -1.738 2.152 2.027", "O -0.561 0.841 0.356", "O -2.308 -0.462 2.328", "O -2.484 -2.937 0.679", "O 2.183 2.582 -0.500", "H -4.010 -0.348 -0.376", "H 4.716 -0.185 -1.915", "H 1.174 -1.921 -1.285", "H 2.433 -2.375 -0.427", "H -3.006 0.822 -0.694", "H 1.160 -1.061 1.458", "H 0.248 -0.223 -2.061", "H -3.260 -0.635 2.410", "H 0.197 -1.832 2.481", "H 2.169 0.719 1.764", "H -2.197 0.524 2.387", "H 0.409 1.367 -2.188", "H -2.331 -3.553 -0.053", "H -0.889 -2.079 -2.106", "H 1.287 2.817 -0.116", "H 2.843 2.998 0.079"], "saddle 3": ["O 2.115 -0.374 -1.953", "In 0.179 0.300 -2.290", "O -0.840 0.778 -3.990", "O -0.515 -1.832 -2.221", "O -0.913 0.344 -0.417", "In 0.079 -0.853 1.339", "O 2.091 -0.215 0.632", "O 1.114 -1.672 3.190", "O 0.248 -2.546 0.097", "O -0.934 2.675 0.942", "S 0.270 2.452 1.776", "O 1.476 2.435 0.889", "O 0.403 3.439 2.841", "O 0.161 1.071 2.408", "O -3.045 -0.713 -0.055", "O -1.856 -1.357 2.047", "O 0.901 2.406 -1.757", "H 2.176 -0.335 -0.377", "H -0.662 1.701 -4.228", "H -0.215 -2.202 -1.298", "H -0.092 -2.388 -2.895", "H 2.104 0.765 0.755", "H 0.933 -2.614 3.352", "H -0.313 -3.258 0.441", "H -3.183 -1.489 -0.623", "H 2.083 -1.597 3.149", "H 2.760 0.275 -2.274", "H -2.031 -0.168 -0.375", "H -2.697 -1.062 0.880", "H -2.121 -0.792 2.789", "H -1.029 1.270 -0.073", "H 0.225 3.086 -1.914", "H 1.127 2.469 -0.787"], "intermediate 2": ["O -0.191 1.276 -3.970", "In 0.623 0.561 -2.249", "O 2.489 -0.080 -1.627", "O 1.207 2.553 -1.333", "O -0.799 0.424 -0.543", "In -0.004 -1.031 1.247", "O 2.036 -0.243 0.907", "O 0.838 -2.056 3.087", "O 0.375 -2.509 -0.202", "O -0.125 3.126 3.170", "S -0.016 2.242 2.018", "O -1.071 2.508 1.005", "O 1.321 2.358 1.355", "O -0.163 0.804 2.482", "O -3.003 -0.900 -0.693", "O -1.979 -1.592 1.651", "O 0.015 -1.567 -2.532", "H 2.278 -0.248 -0.085", "H 2.684 -0.949 -2.009", "H 1.265 2.522 -0.336", "H 0.571 3.258 -1.537", "H 2.004 0.716 1.141", "H 0.499 -2.956 3.231", "H -0.189 -3.278 -0.034", "H -3.809 -0.367 -0.616", "H 1.808 -2.137 3.082", "H -0.048 2.234 -4.019", "H -2.789 -1.213 0.238", "H -1.699 -0.016 -0.747", "H -2.330 -1.061 2.382", "H -0.997 1.299 -0.081", "H 0.118 -2.017 -1.598", "H -0.918 -1.663 -2.783"], "saddle 4": ["O 0.191 1.292 -4.155", "In 0.588 0.520 -2.306", "O 2.394 -0.256 -1.631", "O 1.209 2.532 -1.452", "O -1.099 0.731 -0.978", "In 0.090 -1.146 1.407", "O 2.026 -0.276 0.890", "O 1.022 -2.109 3.192", "O 0.369 -2.541 -0.128", "O -0.087 3.092 3.098", "S -0.047 2.220 1.931", "O -1.128 2.530 0.966", "O 1.274 2.301 1.231", "O -0.222 0.784 2.396", "O -2.945 -1.075 -0.581", "O -1.893 -1.661 1.776", "O -0.079 -1.600 -2.447", "H 2.224 -0.324 -0.121", "H 3.111 0.373 -1.803", "H 1.235 2.506 -0.455", "H 0.595 3.249 -1.683", "H 1.954 0.694 1.073", "H 1.849 -1.690 3.488", "H -0.240 -3.282 0.015", "H -3.834 -0.703 -0.484", "H 0.447 -2.147 3.977", "H -0.133 0.589 -4.739", "H -2.653 -1.330 0.347", "H -1.837 0.053 -0.868", "H -2.258 -1.076 2.457", "H -1.169 1.445 -0.285", "H 0.077 -2.022 -1.510", "H -1.032 -1.674 -2.618"]}, "run_times": ["search by a learned potential (OrbMol-v2) plus a model of solvation (33 atoms): 1,369 s on 32 vCPUs (Intel Xeon).", "convergence of saddles, with the descents to their ends, by B3LYP-D4 in C-PCM water, in PySCF, 9 runs (33 atoms): 732 to 1,753 s each on 16 vCPUs (AMD EPYC, Intel Xeon).", "relaxation of the lowest candidates by B3LYP-D4 in C-PCM water, in PySCF, 6 runs (33 atoms): 561 to 1,110 s each on 16 vCPUs (AMD EPYC, Intel Xeon).", "search by a learned potential (OrbMol-v2) plus a model of solvation, 11 runs (14 to 33 atoms): 60 to 2,152 s each on 16 vCPUs (AMD EPYC, Intel Xeon).", "vibrations by B3LYP-D4 in C-PCM water, in PySCF, 18 runs (33 atoms): 782 to 1,409 s each on 32 vCPUs (AMD EPYC, Intel Xeon).", "def2-TZVPD single points in PySCF, in four functionals in SMD water, and in ωB97M-V also in C-PCM and a vacuum, 13 runs (33 atoms): 606 to 1,626 s each on 16 vCPUs (AMD EPYC, Intel Xeon).", "relaxation of the lowest candidates by B3LYP-D4 in C-PCM water, in PySCF, 4 runs (14 to 17 atoms): 185 to 257 s each on 8 vCPUs (AMD EPYC, Intel Xeon).", "vibrations by B3LYP-D4 in C-PCM water, in PySCF, 6 runs (14 to 17 atoms): 167 to 355 s each on 16 vCPUs (AMD EPYC, Intel Xeon).", "def2-TZVPD single points in PySCF, in four functionals in SMD water, and in ωB97M-V also in C-PCM and a vacuum, 8 runs (7 to 17 atoms): 83 to 475 s each on 4 vCPUs (AMD EPYC).", "relaxation of the lowest candidates by B3LYP-D4 in C-PCM water, in PySCF, 4 runs (7 to 16 atoms): 51 to 240 s each on 4 vCPUs (AMD EPYC, Intel Xeon).", "search by a learned potential (OrbMol-v2) plus a model of solvation, 2 runs (7 to 10 atoms): 141 to 211 s each on 4 vCPUs (AMD EPYC).", "vibrations by B3LYP-D4 in C-PCM water, in PySCF, 2 runs (7 to 10 atoms): 86 to 196 s each on 4 vCPUs (AMD EPYC)."]}